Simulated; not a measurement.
{"formula": "K2PS5", "space_group": "P-1", "property": "spin–orbit splittings at the band edges", "method": {"name": "r²SCAN with spin–orbit coupling", "program": "dft", "known_error": "In our tests on 11 semiconductors with no atom heavier than tellurium, r²SCAN's split-off energies were typically 5% under the measured ones (in Carrier and Wei, arXiv:cond-mat/0403409), while its gaps are usually too narrow, and its spin splittings have had only one test against measurement (Sakano et al., arXiv:1205.3005)."}, "notes": ["The bands, and so the gap, were made self-consistent with spin–orbit coupling, with no atom moved.", "The crystal has an inversion, which with time reversal keeps every level twofold, so no band's spins are split.", "Coordinates of k are in the reciprocal axes of the conventional cell.", "The remaining notes are on the crystal's structure and ground state.", "The gap in r²SCAN+rVV10 is typically 20 to 30% too narrow, by our tests."], "structure": {"cell": {"a": 6.747, "b": 6.804, "c": 9.197, "alpha": 88.17, "beta": 87.66, "gamma": 84.27}, "sites": [["K", "2i", 0.2034, 0.361, 0.3719], ["K", "2i", 0.2361, 0.7808, 0.9798], ["P", "2i", 0.2325, 0.3011, 0.7887], ["S", "2i", 0.0016, 0.1851, 0.7059], ["S", "2i", 0.2408, 0.2896, 0.0085], ["S", "2i", 0.2946, 0.5523, 0.6851], ["S", "2i", 0.4067, 0.905, 0.4475], ["S", "2i", 0.4919, 0.0839, 0.7618]], "relaxed_in": "r²SCAN+rVV10", "starting_structure": "a guess, made by putting other elements into another crystal's structure, and relaxing or resizing it with learned potentials"}, "values": {"r²SCAN_gap_without_the_coupling_eV": 2.33, "r²SCAN_gap_with_the_coupling_eV": 2.33, "valence_top_at": "zone-boundary point k = (0, 0, 0.5)", "conduction_bottom_at": "zone-boundary point k = (0, 0, 0.5)", "valence_spin_splitting_meV": 0, "valence_spin_splitting_coefficient_α_eV_Å": 0, "conduction_spin_splitting_meV": 0, "conduction_spin_splitting_coefficient_α_eV_Å": 0}, "ground_state": {"method": "r²SCAN+rVV10", "program": "dft", "energy_above_hull_meV_per_atom": 0, "magnetic_order": "none"}, "notes_on_the_results": {"notes": ["Without the coupling, neither edge is a threefold level that lies clear of the other bands, so no split-off energy is given."]}, "run_times": {"this_property": ["r²SCAN single point (16 atoms, 24 k-points): 17 s on 4 vCPUs (Intel Xeon).", "r²SCAN single point (16 atoms, 96 k-points): 9 s on 16 vCPUs (Intel Xeon).", "r²SCAN single point with band energies (16 atoms, 24 k-points, bands at 113 k-points): 12 s on 16 vCPUs (Intel Xeon).", "r²SCAN single point with band energies (16 atoms, 24 k-points, bands at 7 k-points): 14 s on 4 vCPUs (Intel Xeon).", "r²SCAN+SOC single point with band energies (16 atoms, 24 k-points, with a search for the band edges over many further k-points): 22 s on 16 vCPUs (Intel Xeon).", "Together these used 14 vCPU-minutes."]}}